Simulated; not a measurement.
{"formula": "Ti3Mn4Si4", "space_group": "Immm", "property": "electric field gradients and quadrupole couplings", "method": {"name": "r²SCAN", "program": "dft", "known_error": "In our tests on 74 crystals, none a known magnet or with a U, 83 quadrupole couplings lay typically 10% from the measured ones, but small ones can be far off, and in four salts with nearly degenerate d orbitals Fe's Mössbauer splittings were mostly 1.6 to 3 times too large."}, "notes": ["The gradients are for atoms at rest. Vzz is the tensor's principal value of largest size. A coupling is the size of eQVzz/h, for the isotope's tabulated quadrupole moment Q (Stone, IAEA, INDC(NDS)-0833, 2021). A site's number counts its element's sites in the structure's order.", "The gradients are those of the magnetic state, whose order, uneven filling of the orbitals or slight distortion can give a site a gradient or an asymmetry that the structure's symmetry forbids. Where it makes a site's atoms differ, the largest is given. An NQR line leaves out the hyperfine field of that order, which would split it.", "The remaining notes are on the crystal's structure and ground state.", "r²SCAN can give a metal moments that are too large, or that the real one lacks, and can choose the wrong order."], "caution": "Some of these results are doubtful; see the notes after them.", "values": {"sites": {"Ti1": {"Vzz_1e21_V_per_m2": 2.5, "asymmetry": 0.03, "isotope": "49Ti", "quadrupole_coupling_size_MHz": 14.9, "highest_NQR_line_MHz": 3.2}, "Ti2": {"Vzz_1e21_V_per_m2": -2.38, "asymmetry": 0.24, "isotope": "49Ti", "quadrupole_coupling_size_MHz": 14.2, "highest_NQR_line_MHz": 3.03}, "Mn": {"Vzz_1e21_V_per_m2": 3.75, "asymmetry": 0.87, "Vzz_axis": "along a", "isotope": "55Mn", "quadrupole_coupling_size_MHz": 30.0, "highest_NQR_line_MHz": 8.09}, "Si1": {"Vzz_1e21_V_per_m2": -3.61, "asymmetry": 0.62}, "Si2": {"Vzz_1e21_V_per_m2": 2.75, "asymmetry": 0.39}}}, "structure": {"cell": {"a": 3.57, "b": 6.74, "c": 12.589}, "sites": [["Ti", "2a", 0, 0, 0], ["Ti", "4j", 0.5, 0, 0.3784], ["Mn", "8l", 0, 0.3033, 0.3255], ["Si", "4h", 0, 0.185, 0.5], ["Si", "4i", 0, 0, 0.2259]], "relaxed_in": "r²SCAN", "starting_structure": "a guess, made by putting other elements into a known structure and scaling its cell"}, "ground_state": {"method": "r²SCAN", "program": "dft", "energy_above_hull_meV_per_atom": 90, "magnetic_order": "antiferromagnetic"}, "notes_on_the_results": {"notes": ["By Löwdin's projections, Mn's d orbitals hold 5.93 electrons, and dxy + dx²−y² − (dxz + dyz)/2 − dz² is +0.06, with z along the axis of Vzz. These counts move charge from anions to cations, so they compare only between sites with like neighbours, and to about 0.03 electron. A positive imbalance makes Vzz more positive, but uneven p orbitals, which aren't counted, often outweigh it.", "At Ti1, Ti2, Si1 and Si2, a coarser mesh of k-points may change the gradient by up to a quarter, or by 0.04 × 10²¹ V/m² where it is small.", "Where the asymmetry is near 1, Vzz's sign and axis say little."]}, "run_times": {"this_property": ["r²SCAN single point with electric field gradients, 2 runs (22 atoms, spin-polarised): 84 s (300 k-points) and 2.3 min (672 k-points) on 16 vCPUs (AMD EPYC).", "r²SCAN single point (22 atoms, 324 k-points, spin-polarised): 88 s on 16 vCPUs (AMD EPYC).", "Together these used 83 vCPU-minutes."]}}